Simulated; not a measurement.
{"material": "amorphous Zr₆₉Al₁₈Ti₁₃ oxide", "family": "optical oxide films and glasses", "design": {"base": "Zr", "second": "Ti", "second_percent": 13, "third": "Al", "third_percent": 18, "fourth": null, "fourth_percent": 0}, "nominal_atomic_percent": {"Al": 6.19, "O": 65.64, "Ti": 4.47, "Zr": 23.71}, "method": "One cell of this glass, which learned potentials quenched from the melt and DFT then relaxed. One cell's values scatter about the glass's. Springs kept the hot anions from pairing. So fast a quench leaves more disorder than a real glass has, and the composition may really crystallise or unmix. VASP then calculated the cells in r²SCAN+rVV10 at one k-point, without spin. A cell counts as relaxed if no force is over 0.15 eV/Å. A learned potential proposes how the ions follow a strain or a field, and directions in which it slides are pinned. That can leave one cell's modulus a fifth too high. The moduli are Voigt's averages, an upper bound. Neighbours are counted within 1.32 times the cation's usual distance to its three nearest anions, and their means are over the cations. The mean bond length averages each kind of bond's median. The formation energy is from the elements' crystals and molecules, whose runs had their own cutoff and k-meshes, with no correction. The electrons' responses are plain r²SCAN's. The spectrum is of independent electrons on a finer mesh, with the empty bands raised by HSE06's shift. Tauc's line is fitted where α is 30,000 to 200,000 per cm, and no gap is given where it ends well below the cells' lowest transitions. The index is at 633 nm, from ε∞ in a finite field, with that spectrum's dispersion.", "check_against_measurements": {"summary": "Against measurements on dense films and bulk glasses of oxides and oxynitrides, this method's mean error, and its root-mean-square error in a change, were: density 1% low and 5% (45 cases); Young's modulus 18% low and 21% (29 cases); index 1% high and 3% (34 cases); dielectric constant κ 3% low and 37% (76 cases); Tauc gap 13% low and 23% (31 cases, and 1 with no value). Over amorphous materials of all sorts, they were 1% high and 2% for 50 bond lengths, and 1% high and 13% for 53 coordination numbers. No formation energy or thermal conductivity was compared.", "properties": {"density": {"bar": "met", "least_change_taken_as_resolved": "12%"}, "Young's modulus": {"bar": "missed, with an error in a change of 21% (23% among films), against a bar of 11% and 64% for predicting no change", "least_change_taken_as_resolved": "26%"}, "refractive index": {"bar": "missed, with an error in a change of 4.1% among films, against a bar of 3.5% and 19% for predicting no change", "least_change_taken_as_resolved": "7%"}, "dielectric constant κ": {"bar": "missed, with an error in a change of 37% (45% among films), against a bar of 15% and 90% for predicting no change", "least_change_taken_as_resolved": "57%"}, "Tauc gap": {"bar": "missed, with an error in a change of 23%, against a bar of 9% and 39% for predicting no change", "least_change_taken_as_resolved": "26%"}, "mean bond length": {"bar": "missed, with an error in a change of 2.7% among films, against a bar of 2% and 22% for predicting no change", "least_change_taken_as_resolved": "4%"}, "mean coordination number": {"bar": "missed, with an error in a change of 13% (15% among films), against a bar of 10% and 69% for predicting no change", "least_change_taken_as_resolved": "17%"}}}, "known_limit": "In the comparison with measurements, five of nine films with much La or Zr had a calculated κ of 1.6 to 1.8 times the measured one, though two of LaLuO₃ had a third too little. So a rise in κ that comes from adding either may not be real.", "atoms_in_the_cell": {"Al": 6, "O": 65, "Ti": 4, "Zr": 24}, "density_g_per_cm3": 5.062, "youngs_modulus_gpa": 137.21, "mean_coordination": 6.235, "mean_bond_length_angstrom": 2.076, "formation_energy_ev_per_atom": -3.552, "bulk_modulus_gpa": 123.77, "shear_modulus_gpa": 52.162, "failures": [], "structure_from_the_learned_potential": {"cubic_cell_side_angstrom": 10.561, "positions_angstrom": {"Al": [[10.545, 0.783, 8.719], [5.907, 5.655, 6.626], [2.389, 4.533, 1.409], [8.796, 1.871, 2.98], [8.294, 7.237, 0.949], [0.575, 8.725, 10.25]], "O": [[8.937, 6.608, 2.472], [3.32, 0.199, 1.79], [5.191, 6.936, 9.929], [2.585, 9.974, 6.237], [5.622, 1.729, 2.952], [3.494, 5.176, 0.15], [3.346, 4.848, 4.752], [5.865, 1.507, 8.544], [8.272, 3.536, 3.916], [6.123, 4.558, 5.134], [9.367, 3.642, 6.519], [3.31, 7.887, 7.425], [9.788, 6.172, 7.268], [3.608, 1.377, 4.461], [4.348, 8.053, 1.452], [2.938, 3.245, 2.547], [6.2, 0.408, 0.594], [0.824, 4.314, 0.694], [10.443, 2.556, 2.649], [9.109, 1.488, 4.72], [5.148, 10.076, 6.264], [5.496, 7.336, 5.858], [6.036, 6.809, 3.178], [7.169, 10.284, 4.4], [10.042, 8.955, 8.747], [10.459, 8.506, 6.259], [0.349, 5.105, 4.219], [1.606, 7.623, 9.278], [8.0, 6.412, 4.954], [8.063, 2.296, 1.351], [7.011, 6.399, 7.822], [9.304, 0.874, 9.948], [5.948, 3.882, 10.122], [6.588, 3.961, 7.576], [4.029, 9.775, 9.599], [9.047, 8.663, 4.258], [3.036, 1.639, 8.328], [5.931, 1.929, 5.427], [7.06, 5.791, 0.98], [7.174, 8.606, 1.241], [3.07, 7.796, 4.451], [1.471, 8.613, 1.246], [2.881, 5.952, 2.419], [8.085, 1.019, 6.979], [1.957, 5.016, 8.389], [3.863, 3.087, 6.461], [0.291, 0.413, 7.015], [7.099, 9.264, 9.154], [1.215, 1.802, 4.707], [9.116, 0.15, 2.389], [4.868, 9.283, 3.896], [8.596, 6.788, 9.826], [1.254, 10.104, 3.359], [7.783, 8.955, 6.55], [0.409, 2.496, 8.971], [9.075, 4.092, 9.539], [1.299, 3.471, 6.492], [1.656, 6.212, 6.018], [9.603, 8.707, 0.712], [1.31, 10.257, 9.362], [5.579, 4.228, 2.435], [1.265, 1.491, 0.786], [4.333, 5.343, 7.58], [4.138, 2.337, 10.551], [0.76, 7.468, 3.657]], "Ti": [[2.697, 4.767, 6.569], [5.495, 0.425, 4.313], [4.033, 8.587, 5.888], [2.136, 6.2, 4.11]], "Zr": [[10.447, 3.263, 4.794], [10.202, 2.793, 0.421], [4.624, 3.29, 4.204], [7.488, 2.986, 5.986], [2.955, 8.939, 2.623], [9.211, 10.29, 5.731], [8.655, 7.704, 8.007], [4.982, 6.091, 1.365], [10.339, 8.93, 2.646], [9.999, 6.811, 5.139], [7.346, 5.127, 9.407], [4.697, 3.007, 8.534], [2.919, 0.753, 10.246], [0.026, 4.308, 8.075], [8.152, 10.432, 0.653], [7.452, 5.338, 3.191], [6.82, 8.197, 4.482], [2.49, 1.484, 6.285], [5.515, 8.944, 10.536], [1.389, 8.946, 7.548], [6.553, 10.483, 7.624], [3.275, 6.48, 9.077], [5.893, 2.413, 1.068], [1.901, 1.478, 2.777]]}}, "structure_relaxed_by_dft": {"cubic_cell_side_angstrom": 10.553, "positions_angstrom": {"Al": [[0.012, 0.803, 8.71], [5.908, 5.662, 6.615], [2.39, 4.533, 1.402], [8.787, 1.859, 2.97], [8.289, 7.231, 0.971], [0.564, 8.707, 10.242]], "O": [[8.929, 6.631, 2.513], [3.318, 0.173, 1.775], [5.219, 6.92, 9.938], [2.58, 9.957, 6.232], [5.595, 1.721, 2.938], [3.498, 5.16, 0.143], [3.349, 4.855, 4.75], [5.857, 1.535, 8.51], [8.268, 3.523, 3.922], [6.123, 4.569, 5.132], [9.359, 3.621, 6.51], [3.296, 7.856, 7.406], [9.778, 6.156, 7.257], [3.604, 1.362, 4.46], [4.328, 8.037, 1.45], [2.943, 3.249, 2.542], [6.188, 0.408, 0.587], [0.819, 4.328, 0.697], [10.43, 2.549, 2.635], [9.129, 1.464, 4.699], [5.148, 10.066, 6.266], [5.492, 7.33, 5.858], [6.021, 6.805, 3.177], [7.149, 10.269, 4.403], [10.054, 8.915, 8.74], [10.444, 8.494, 6.253], [0.348, 5.104, 4.192], [1.625, 7.613, 9.291], [7.986, 6.413, 4.968], [8.054, 2.297, 1.346], [7.001, 6.406, 7.821], [9.311, 0.867, 9.925], [5.933, 3.896, 10.129], [6.583, 3.973, 7.575], [4.073, 9.77, 9.531], [9.045, 8.67, 4.258], [3.026, 1.645, 8.323], [5.919, 1.944, 5.393], [7.085, 5.767, 1.011], [7.158, 8.596, 1.272], [3.075, 7.769, 4.455], [1.452, 8.631, 1.242], [2.884, 5.951, 2.408], [8.053, 1.02, 6.967], [1.971, 5.017, 8.37], [3.85, 3.089, 6.449], [0.293, 0.419, 7.008], [7.126, 9.272, 9.191], [1.223, 1.813, 4.691], [9.107, 0.15, 2.365], [4.841, 9.276, 3.91], [8.578, 6.788, 9.834], [1.26, 10.102, 3.368], [7.765, 8.961, 6.569], [0.423, 2.51, 8.964], [9.067, 4.097, 9.54], [1.292, 3.482, 6.482], [1.637, 6.21, 5.997], [9.58, 8.691, 0.706], [1.318, 10.243, 9.349], [5.585, 4.223, 2.443], [1.279, 1.496, 0.773], [4.343, 5.331, 7.574], [4.133, 2.329, 10.541], [0.782, 7.481, 3.637]], "Ti": [[2.698, 4.758, 6.556], [5.474, 0.431, 4.301], [4.021, 8.585, 5.878], [2.122, 6.182, 4.103]], "Zr": [[10.433, 3.257, 4.77], [10.192, 2.8, 0.417], [4.622, 3.293, 4.206], [7.479, 2.975, 6.018], [2.939, 8.909, 2.638], [9.196, 10.282, 5.735], [8.638, 7.689, 8.001], [4.987, 6.071, 1.369], [10.326, 8.944, 2.638], [9.994, 6.818, 5.106], [7.338, 5.132, 9.413], [4.671, 3.028, 8.537], [2.93, 0.737, 10.226], [0.023, 4.318, 8.056], [8.141, 10.414, 0.62], [7.438, 5.328, 3.206], [6.815, 8.189, 4.478], [2.476, 1.471, 6.278], [5.504, 8.94, 0.009], [1.385, 8.914, 7.545], [6.532, 10.464, 7.651], [3.293, 6.476, 9.066], [5.895, 2.419, 1.067], [1.914, 1.473, 2.763]]}}, "run_times": ["melt and quench on the learned potential PET-MAD-S 1.6 (with VASP's single points, to correct its pressure), 6 runs (99 to 102 atoms): 4,837 to 8,271 s each on 4 vCPUs (AMD EPYC, Intel Xeon).", "r²SCAN+rVV10 relaxation in VASP, 6 runs (99 to 102 atoms): 318 to 949 s each on 16 vCPUs (AMD EPYC, Intel Xeon).", "r²SCAN response to a field in VASP, 4 runs (99 to 102 atoms): 940 to 2,037 s each on 16 vCPUs (AMD EPYC, Intel Xeon).", "r²SCAN+rVV10 force constants in VASP, 4 runs (99 to 102 atoms): 531 to 1,302 s each on 16 vCPUs (AMD EPYC, Intel Xeon).", "r²SCAN+rVV10 elastic constants in VASP, 6 runs (99 to 102 atoms): 702 to 1,205 s each on 16 vCPUs (AMD EPYC, Intel Xeon).", "HSE06 levels in VASP, 4 runs (99 to 102 atoms): 188 to 298 s each on 16 vCPUs (AMD EPYC, Intel Xeon).", "r²SCAN optical spectrum in VASP, 4 runs (99 to 102 atoms): 919 to 1,029 s each on 16 vCPUs (AMD EPYC)."]}